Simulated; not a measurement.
{"material": "amorphous Sb₃₈Se₆₂", "nominal_atomic_percent": {"Sb": 38.0, "Se": 62.0}, "how_its_cells_were_made": "A learned potential (a NEP) cooled 6 melts of about 100 atoms (starting temperature 1200 K) at 0.7 to 2.1 K/ps, under 0.3 GPa, and another, PET-MAD, annealed them. VASP, in r²SCAN+rVV10 without spin, then relaxed each glass's atoms and volume at 0 K. The melts were cooled under a load, which was chosen to bring six trial glasses near their measured densities. So fast a quench leaves more disorder than a real glass has, and the composition may really crystallise or unmix.", "cell": "Number 2 of 6. One cell's values scatter about the glass's.", "atoms_in_the_cell": {"Sb": 38, "Se": 62}, "structure": {"method": "A learned potential's quench, last relaxed in r²SCAN+rVV10 by our DFT code.", "cubic_cell_side_angstrom": 14.502, "positions_angstrom": {"Sb": [[4.61, 12.25, 8.76], [7.66, 12.44, 5.69], [11.41, 7.04, 8.93], [11.19, 2.68, 3.97], [3.42, 0.64, 4.8], [8.87, 5.52, 0.64], [5.27, 5.77, 7.47], [3.77, 5.34, 1.99], [5.58, 1.96, 8.8], [5.27, 0.33, 11.68], [6.51, 10.46, 0.88], [0.23, 1.85, 2.9], [12.3, 12.65, 9.14], [3.99, 8.84, 10.99], [14.15, 11.83, 13.8], [10.62, 10.19, 10.85], [14.39, 8.12, 12.06], [8.68, 3.57, 6.46], [10.75, 13.37, 2.33], [8.62, 4.28, 10.48], [7.46, 9.47, 8.11], [10.12, 9.92, 0.47], [13.54, 7.3, 5.17], [2.01, 3.23, 9.37], [0.62, 0.44, 11.66], [2.97, 9.44, 1.14], [3.3, 8.09, 5.1], [6.1, 4.02, 13.27], [1.27, 7.75, 8.25], [6.95, 1.26, 3.46], [14.33, 0.43, 7.21], [11.53, 0.93, 13.14], [6.78, 13.65, 0.26], [8.05, 7.1, 5.08], [12.61, 4.81, 0.7], [1.6, 5.11, 13.42], [1.5, 11.97, 3.91], [11.18, 10.86, 5.15]], "Se": [[5.49, 6.35, 4.79], [8.47, 0.87, 1.36], [4.99, 4.9, 10.25], [3.57, 9.18, 8.45], [2.55, 5.91, 6.75], [5.84, 10.72, 6.28], [8.04, 7.66, 2.2], [11.73, 0.12, 7.64], [11.12, 8.27, 5.51], [4.4, 11.07, 14.08], [1.44, 13.7, 13.82], [13.6, 5.98, 7.38], [5.77, 8.0, 1.72], [9.15, 8.19, 10.29], [11.74, 9.2, 13.03], [8.02, 2.51, 12.26], [8.0, 9.63, 13.43], [3.71, 10.59, 3.43], [0.3, 12.73, 8.66], [11.11, 6.8, 1.37], [11.19, 3.82, 10.21], [6.32, 10.72, 10.14], [10.45, 3.37, 0.48], [2.01, 7.06, 3.06], [14.12, 2.29, 9.08], [12.82, 0.65, 4.4], [2.59, 13.08, 6.12], [3.86, 6.26, 14.03], [1.07, 10.42, 12.08], [9.8, 12.45, 0.08], [0.69, 9.24, 6.02], [12.55, 0.23, 0.93], [3.09, 1.22, 8.13], [2.26, 14.15, 2.61], [11.29, 3.65, 6.36], [12.26, 5.76, 11.07], [4.83, 0.87, 14.19], [8.57, 2.27, 8.78], [12.63, 9.32, 9.33], [5.96, 13.39, 3.65], [12.53, 13.34, 11.75], [0.32, 7.22, 14.49], [9.32, 11.19, 7.74], [8.92, 10.97, 3.88], [5.71, 3.31, 6.46], [0.66, 10.55, 1.46], [8.82, 1.09, 5.27], [13.67, 2.33, 12.84], [1.6, 2.58, 4.96], [7.59, 6.23, 12.97], [2.58, 2.37, 11.8], [7.41, 13.43, 12.27], [2.08, 6.87, 11.0], [6.52, 14.09, 8.36], [8.28, 5.95, 7.55], [13.29, 4.25, 3.24], [12.34, 11.24, 2.74], [6.77, 4.06, 1.29], [8.56, 4.78, 4.06], [3.57, 12.96, 11.11], [2.02, 3.63, 1.1], [5.94, 7.01, 10.67]]}}, "density": {"method": "The volume that VASP's r²SCAN+rVV10 gave after the learned potential's quench.", "known_error": "It was about 4% under the measured density in 32 chalcogenide glasses and films.", "g_per_cm3": 5.18}, "thermal_conductivity": {"method": "Calculated by the harmonic theory of Allen and Feldman, in r²SCAN+rVV10 without spin, by our plane-wave PAW DFT code. That relaxed the cell's atoms again at its volume, to 0.003 eV/Å, and found its force constants by perturbation theory, at 300 eV and Γ. They were interpolated to 4×4×4 wavevectors. The long-ranged forces of the Born charges are left out in this cell, where the filled and empty levels at that k-point, which may be a defect's, lie within 0.5 eV, and the levels there are smeared by 0.05 eV. A mode's diffusivity sums its couplings to the others by the heat flux, and we gave that sum's delta function a Gaussian's standard deviation of 0.34 meV, which is four spacings of the lower half of the modes. The modes have Bose–Einstein statistics, and the structure is frozen at every temperature. Anharmonicity, the long free paths of sound waves, any electrons' heat and a film's interfaces are left out.", "known_error": "It usually reads low, and it failed its check on changes. For about 35 chalcogenide glasses and films at room temperature, it gave a median of about 0.75 of the measured value, and 0.6 to 1.15 for eight in ten. Most bulk selenides read about 0.7, as did Ge₂Sb₂Te₅, the best-measured film, while one laboratory's films and two Te-rich glasses mostly read high. It followed the changes among bulk Ge–Ga–Se glasses, but among like tellurides it did worse than assuming none. Other temperatures are unchecked, and many such glasses soften or crystallise below 600 K.", "cautions": ["Some of these results are doubtful; see the notes after them."], "at_300_k_w_per_m_k": 0.169, "along_x_y_and_z_at_300_k_w_per_m_k": [0.174, 0.158, 0.173], "by_temperature_w_per_m_k": {"100 K": 0.151, "150 K": 0.161, "200 K": 0.165, "250 K": 0.167, "300 K": 0.169, "400 K": 0.17, "500 K": 0.17, "600 K": 0.171}, "notes_on_the_results": {"cautions": ["In this cell, some interpolated modes away from Γ are imaginary, and are left out."]}}, "notes_on_the_results": {"remarks": ["3 of the 6 melts showed Bragg peaks at first, and ended amorphous only when cooled again, faster."]}, "run_times": ["r²SCAN+rVV10 relaxation, perturbation theory and Allen–Feldman sums in our DFT code (100 atoms): 1,006 s on 16 vCPUs (AMD EPYC)."]}